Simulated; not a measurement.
{"formula": "Y3Pd2Ag", "space_group": "P4/mmm", "property": "optical response and colour of a metal", "method": {"name": "r²SCAN", "program": "dft", "known_error": "In our tests on 21 metals, its reflectance near 633 nm missed the measured one by 4 percentage points in the median, but by 19 to 28 in copper, TiN and AuAl₂, and in an earlier test by 38 in VN."}, "notes": ["The spectrum is that of independent particles, without local fields or spin–orbit coupling. The free electrons' damping isn't calculated, but taken as 0.1 eV. The transitions between bands are smeared by 0.1 eV, and their lifetimes, which would smooth peaks and dips, are left out.", "A reflectance is a flat surface's at normal incidence, and the colour is that of its mirror reflection in daylight. They and ε are means over polarisations. The film is free-standing and has that mean ε, and the sunlight is AM1.5G. The sphere is far smaller than the wavelength, and a value for a range is a mean over photon energy.", "The lowest plasmon is taken as the first energy at which ε₁ rises through zero with an ε₂ under 2, or under 5 if that zero is sharp. The strongest peak of energy loss can lie far higher. Over 8 eV ε₁ often grazes zero, so the plasmon can be many eV wide, and another zero could have counted. Its energy hasn't been tested against measurement."], "structure": {"cell": {"a": 3.53, "c": 10.693}, "sites": [["Y", "1a", 0, 0, 0], ["Y", "2g", 0, 0, 0.3227], ["Pd", "2h", 0.5, 0.5, 0.1629], ["Ag", "1d", 0.5, 0.5, 0.5]], "relaxed_in": "r²SCAN", "starting_structure": "a calculated one from the Alexandria database"}, "values": {"unscreened_plasma_energy_of_free_electrons_eV": 5.34, "least_unscreened_plasma_energy_over_polarisations_eV": 4.66, "polarisation_of_plasmon_and_onset": "across c", "lowest_plasmon_eV": 10.97, "interband_onset_eV": null, "reflectance_percent": {"450 nm": 32, "550 nm": 44, "633 nm": 60, "650 nm": 61}, "permittivity_at_633_nm": {"ε1": -6.0, "ε2": 7.4}, "interband_ε2": {"0.5 eV": 45, "0.75 eV": 20, "1 eV": 12, "1.25 eV": 11, "1.5 eV": 9.1, "2 eV": 6.5, "3 eV": 5.0, "5 eV": 9.8}, "plasmonic_quality_−ε1/ε2_at_633_nm": 0.81, "colour_CIELAB": {"L*": 74, "a*": 7, "b*": 17, "C*": 19}, "sunlight_absorbed_by_an_opaque_piece_percent": 38, "daylight_through_a_10_nm_film_percent": 53, "width_of_hyperbolic_range_eV": 0.0, "absorption_of_a_small_sphere_in_water_um2_per_um3": {"400 to 700 nm": 34, "700 to 1350 nm": 7.8}, "mean_interband_ε2_from_800_to_2500_nm": 16}, "ground_state": {"method": "r²SCAN", "program": "dft", "energy_above_hull_meV_per_atom": 24, "magnetic_order": "none"}, "notes_on_the_results": {"notes": ["The free electrons' plasma energy is 5.34 eV (5.6 across c and 4.7 along c). The plasmon is given for light polarised across c, where the crystal conducts best. That polarisation's ε₁ first rises through zero at 2.65 eV, but with an ε₂ of 5.2 that is too damped to count as a plasmon. The lowest zero that is sharp, or has little loss, is the plasmon at 10.97 eV.", "Up to 8 eV, the mean ε₂ of the transitions between bands has a local peak of 9.8 at 5.0 eV. For light polarised across c, the ε₂ of the transitions between bands is already over 1 at 0.3 eV, the lowest energy that is looked at, so no onset is given. A clear window, in which it stays under 1 just above the plasmon, is looked for only where the plasmon lies under 5 eV.", "At 633 nm, depending on the polarisation, it reflects 60% across c and 58% along c, a contrast of 2 points.", "Between 0.5 and 5 eV, a small sphere of it in water absorbs with its most prominent peak at 2.20 eV, where its cross-section for each volume is 39 μm² per μm³ and ε is −2.7 + 5.8i. The sphere's plasmon needs ε₁ near −3.5 and a small ε₂.", "From 2.66 eV to 2.94 eV, ε₁ is negative for one polarisation and positive for another, and that is the widest of several such stretches. But to count as hyperbolic it has to be larger in size than ε₂ in both, and no such range is 0.05 eV wide. Within that stretch it comes nearest at 2.76 eV, where ε is 0.52 + 5.1i across c and −0.64 + 6.4i along c."]}, "run_times": {"this_property": ["r²SCAN single point with independent-particle optics (6 atoms, 432 k-points, 111 bands, k·p interpolation between the k-points): 56 s on 4 vCPUs (AMD EPYC)."]}}